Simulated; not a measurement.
{"formula": "Rb2LiSbS4", "space_group": "Fddd", "property": "effective masses", "method": {"name": "r²SCAN+rVV10 without spin–orbit coupling or phonons, as the bare bands' conductivity masses, averaged over each edge's carriers at 300 K", "program": "The DFT code and BoltzTraP2 26.3.1", "known_error": "In our tests against HSE06 with spin–orbit coupling, r²SCAN's mean masses were 8% off for the electrons of 12 semiconductors and 13% off for the holes of nine, which were mostly too light."}, "notes": ["A carrier's mass is the harmonic mean over directions.", "The distance to the next band is the least at one k-point, among the states within 0.1 eV of the edge.", "Coordinates of k are in the reciprocal axes of the conventional cell.", "The remaining notes are on the crystal's structure and ground state.", "The gap in r²SCAN+rVV10 is typically 20 to 30% too narrow, by our tests."], "structure": {"origin_choice": 2, "cell": {"a": 5.884, "b": 13.461, "c": 23.767}, "sites": [["Rb", "16g", 0.125, 0.125, 0.3035], ["Li", "8a", 0.125, 0.125, 0.125], ["Sb", "8b", 0.125, 0.125, 0.625], ["S", "32h", 0.1118, 0.2726, 0.8217]], "relaxed_in": "r²SCAN+rVV10", "starting_structure": "a calculated one from the Alexandria database"}, "values": {"electron_mass_mₑ": 0.62, "electron_masses_by_direction_mₑ": {"along b": 0.48, "along a": 0.55, "along c": 1.1}, "electron_density_of_states_mass_mₑ": 0.6, "effective_density_of_conduction_states_at_300_K_per_cm3": 1.2e+19, "conduction_bottom_at": "Γ", "distance_to_the_next_conduction_band_eV": 0.09, "hole_mass_mₑ": 1.7, "hole_masses_by_direction_mₑ": {"along a": 1.1, "along c": 1.5, "along b": 5.3}, "hole_density_of_states_mass_mₑ": 2.9, "effective_density_of_valence_states_at_300_K_per_cm3": 1.2e+20, "valence_top_at": "near k = (0.56, 0, 0.04)", "distance_to_the_next_valence_band_eV": 0.04}, "ground_state": {"method": "r²SCAN+rVV10", "program": "dft", "energy_above_hull_meV_per_atom": 49, "magnetic_order": "none"}, "run_times": {"this_property": ["r²SCAN+rVV10 single point with band energies, 5 runs (16 atoms, 20 k-points): from 17 s (bands at 40 k-points) to 56 s (bands at 320 k-points) on 16 vCPUs (Intel Xeon), summing to 3.0 min.", "r²SCAN+rVV10 single point with band energies (16 atoms, 20 k-points, bands at 1 k-point): 12 s on 4 vCPUs (Intel Xeon).", "BoltzTraP2, band interpolation and Boltzmann transport (16 atoms, 7 bands, 489 irreducible k-points): 6 s on 4 vCPUs (Intel Xeon).", "Together these used 48 vCPU-minutes."]}}